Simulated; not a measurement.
{"formula": "InCl3", "space_group": "R-3", "property": "spin–orbit splittings at the band edges", "method": {"name": "r²SCAN with spin–orbit coupling", "program": "dft", "known_error": "In our tests on 11 semiconductors with no atom heavier than tellurium, r²SCAN's split-off energies were typically 5% under the measured ones (in Carrier and Wei, arXiv:cond-mat/0403409), while its gaps are usually too narrow, and its spin splittings have had only one test against measurement (Sakano et al., arXiv:1205.3005)."}, "notes": ["The bands, and so the gap, were made self-consistent with spin–orbit coupling, with no atom moved.", "The crystal has an inversion, which with time reversal keeps every level twofold, so no band's spins are split.", "Coordinates of k are in the reciprocal axes of the conventional cell.", "The remaining notes are on the crystal's structure and ground state.", "The gap of a halide in r²SCAN+rVV10 is typically 25 to 35% too narrow, by our tests."], "structure": {"cell": {"a": 6.402, "c": 17.746}, "sites": [["In", "6c", 0, 0, 0.1664], ["Cl", "18f", 0.0008, 0.3511, 0.4189]], "relaxed_in": "r²SCAN+rVV10", "starting_structure": "a calculated one from the Open Quantum Materials Database"}, "values": {"r²SCAN_gap_without_the_coupling_eV": 4.27, "r²SCAN_gap_with_the_coupling_eV": 4.26, "valence_top_at": "near k = (0.33, −0.17, 0.13)", "conduction_bottom_at": "Γ", "valence_spin_splitting_meV": 0, "valence_spin_splitting_coefficient_α_eV_Å": 0, "conduction_spin_splitting_meV": 0, "conduction_spin_splitting_coefficient_α_eV_Å": 0}, "ground_state": {"method": "r²SCAN+rVV10", "program": "dft", "energy_above_hull_meV_per_atom": 0, "magnetic_order": "none"}, "notes_on_the_results": {"notes": ["Without the coupling, neither edge is a threefold level that lies clear of the other bands, so no split-off energy is given."]}, "run_times": {"this_property": ["r²SCAN single point, 2 runs (8 atoms): 9 s (4×4×4 k-mesh) and 12 s (6×6×6 k-mesh) on 4 vCPUs (Intel Xeon).", "r²SCAN single point with band energies, 3 runs (8 atoms, 4×4×4 k-mesh): from 9 s (bands at 15 k-points) to 15 s (bands at 56 k-points) on 4 vCPUs (Intel Xeon), summing to 39 s.", "r²SCAN+SOC single point with band energies (8 atoms, 4×4×4 k-mesh, with a search for the band edges over many further k-points): 6 s on 16 vCPUs (Intel Xeon).", "Together these used 5.6 vCPU-minutes."]}}